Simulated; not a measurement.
{"formula": "Co2RhPd", "space_group": "P4/mmm", "property": "optical response and colour of a metal", "method": {"name": "r²SCAN", "program": "dft", "known_error": "In our tests on 21 metals, its reflectance near 633 nm missed the measured one by 4 percentage points in the median, but by 19 to 28 in copper, TiN and AuAl₂, and in an earlier test by 38 in VN."}, "notes": ["The spectrum is that of independent particles, without local fields or spin–orbit coupling. The free electrons' damping isn't calculated, but taken as 0.1 eV. The transitions between bands are smeared by 0.1 eV, and their lifetimes, which would smooth peaks and dips, are left out.", "A reflectance is a flat surface's at normal incidence, and the colour is that of its mirror reflection in daylight. They and ε are means over polarisations. The film is free-standing and has that mean ε, and the sunlight is AM1.5G. The sphere is far smaller than the wavelength, and a value for a range is a mean over photon energy.", "These are the figures of the magnetic order that is given, and can change much with that order. The plasma energy and colour can be far off if the moments are false.", "The lowest plasmon is taken as the first energy at which ε₁ rises through zero with an ε₂ under 2, or under 5 if that zero is sharp.", "The remaining notes are on the crystal's structure and ground state.", "r²SCAN puts the magnetic metals Cr, Fe and Co too low in energy beside many of their compounds, so one that has been made can seem unstable, most of all where that element is among its competing phases.", "r²SCAN can give a metal moments that are too large, or that the real one lacks, and can choose the wrong order."], "caution": "The crystal's structure or ground state is in some doubt; see the notes after the results.", "structure": {"cell": {"a": 2.685, "c": 7.217}, "sites": [["Co", "2g", 0, 0, 0.2437], ["Rh", "1c", 0.5, 0.5, 0], ["Pd", "1d", 0.5, 0.5, 0.5]], "relaxed_in": "r²SCAN", "starting_structure": "a calculated one from the Alexandria database"}, "values": {"unscreened_plasma_energy_of_free_electrons_eV": 6.55, "least_unscreened_plasma_energy_over_polarisations_eV": 6.04, "polarisation_of_plasmon_and_onset": "across c", "lowest_plasmon_eV": null, "interband_onset_eV": null, "reflectance_percent": {"450 nm": 66, "550 nm": 68, "633 nm": 68, "650 nm": 68}, "permittivity_at_633_nm": {"ε1": -12, "ε2": 26}, "interband_ε2": {"0.5 eV": 60, "0.75 eV": 56, "1 eV": 50, "1.25 eV": 42, "1.5 eV": 37, "2 eV": 25, "3 eV": 13, "5 eV": 5.1}, "plasmonic_quality_−ε1/ε2_at_633_nm": 0.48, "colour_CIELAB": {"L*": 86, "a*": -1, "b*": 1, "C*": 1}, "sunlight_absorbed_by_an_opaque_piece_percent": 29, "daylight_through_a_10_nm_film_percent": 16, "width_of_hyperbolic_range_eV": 0.0, "absorption_of_a_small_sphere_in_water_um2_per_um3": {"400 to 700 nm": 12, "700 to 1350 nm": 3.2}, "mean_interband_ε2_from_800_to_2500_nm": 49}, "ground_state": {"method": "r²SCAN", "program": "dft", "energy_above_hull_meV_per_atom": 49, "magnetic_order": "ferromagnetic"}, "notes_on_the_results": {"notes": ["The free electrons' plasma energy is 6.55 eV (6.8 across c and 6.0 along c). The plasmon is given for light polarised across c, where the crystal conducts best. That polarisation's ε₁ first rises through zero at 8.89 eV, but with an ε₂ of 2.3 that is too damped to count as a plasmon. With such a loss a zero counts only if its width is under a fifth of its energy, and this one's width is 5.87 eV. That polarisation has no plasmon up to 24 eV.", "For light polarised across c, the ε₂ of the transitions between bands is already over 1 at 0.3 eV, the lowest energy that is looked at, so no onset is given.", "The absorption of a small sphere of it in water has no strong, clear peak between 0.5 and 5 eV, but rises to 103 μm² per μm³ by 5 eV. The sphere's plasmon needs ε₁ near −3.5 and a small ε₂.", "The remaining notes are on the crystal's structure and ground state.", "The ground state leaves out spin–orbit coupling, which is strong on Rh, and can change or remove the moments, and with them the order and any gap."]}, "run_times": {"this_property": ["r²SCAN single point with independent-particle optics (4 atoms, 3,888 k-points, 77 bands, k·p interpolation between the k-points, spin-polarised): 3.1 min on 4 vCPUs (AMD EPYC)."]}}